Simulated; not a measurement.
{"formula": "Y3Sc7Pt4", "space_group": "C2/m", "property": "plasma frequency and Fermi velocity", "method": {"name": "r²SCAN", "program": "The DFT code and BoltzTraP2 26.3.1", "known_error": "In our tests on 28 metals, its plasma frequencies missed the measured ones by 13% in the median and were mostly too high, most of all in the magnets Fe and FeSn, at 1.7 and 2.6 times the measured."}, "notes": ["BoltzTraP2 interpolated the bands from 3989 irreducible k-points. The sums over the Fermi surface are at 300 K, without spin–orbit coupling. The plasma frequency is Drude's, unscreened. All electrons are taken to have one mean free path λ, which isn't calculated. Correlations that make electrons heavier are left out.", "These are the figures of the magnetic order that is given, and can change much with that order.", "The remaining notes are on the crystal's structure and ground state.", "r²SCAN can give a metal moments that are too large, or that the real one lacks, and can choose the wrong order."], "caution": "The crystal's structure or ground state is in some doubt; see the notes after the results.", "structure": {"cell": {"a": 16.545, "b": 4.533, "c": 10.417, "beta": 125.82}, "sites": [["Y", "2a", 0, 0, 0], ["Y", "4i", 0.3087, 0, 0.3041], ["Sc", "2c", 0, 0, 0.5], ["Sc", "4i", 0.1651, 0, 0.4203], ["Sc", "4i", 0.3079, 0, 0.968], ["Sc", "4i", 0.4916, 0, 0.7125], ["Pt", "4i", 0.1068, 0, 0.8394], ["Pt", "4i", 0.3293, 0, 0.7244]], "relaxed_in": "r²SCAN", "starting_structure": "a calculated one from the Alexandria database"}, "values": {"plasma_frequency_eV": 1.62, "rms_fermi_velocity_1e5_m_per_s": 1.42, "resistivity_times_mean_free_path_1e-16_ohm_m2": 29.4, "lowest_plasma_frequency_eV": 1.44, "highest_plasma_frequency_eV": 1.85, "resistivity_times_mean_free_path_along_best_axis_1e-16_ohm_m2": 24.1, "resistivity_times_mean_free_path_along_worst_axis_1e-16_ohm_m2": 35.7, "spin_polarisation_of_current_percent": 6}, "ground_state": {"method": "r²SCAN", "program": "dft", "energy_above_hull_meV_per_atom": 75, "magnetic_order": "ferromagnetic", "kind_of_order_is_decided_in_this_method": false}, "notes_on_the_results": {"notes": ["The plasma frequency is 1.85 eV along b, 1.54 at 4° from [10−1] and 1.44 at 24° from the normal to the ab plane, with a root mean square of 1.62.", "The resistivity times λ is 24.1 × 10⁻¹⁶ Ω m² along b, 30.7 at 16° from a and 35.7 at 16° from the normal to the ab plane, with a harmonic mean of 29.4.", "The mean plasma frequency is 1.18 eV for the majority spin and 1.11 eV for the minority spin, which add in squares. In these sums the two spins have 0.64 and 0.48 states per eV and atom, with root-mean-square velocities of 1.37 and 1.49 × 10⁵ m/s. With one relaxation time, the current's spin polarisation is 6%, in favour of the majority spin.", "The remaining notes are on the crystal's structure and ground state.", "The magnetic order is undecided, since the lowest states are too close to rank with confidence."]}, "run_times": {"this_property": ["r²SCAN single point with band energies, 19 runs (14 atoms, 320 k-points, spin-polarised): from 35 s (bands at 72 k-points) to 4.8 min (bands at 320 k-points) on 16 vCPUs, summing to 40 min.", "BoltzTraP2, band interpolation and Boltzmann transport, 4 runs (14 atoms): from 6 s (19 bands, 72 irreducible k-points) to 20 s (20 bands, 1,440 irreducible k-points) on 4 vCPUs (AMD EPYC), summing to 41 s.", "BoltzTraP2, band interpolation and Boltzmann transport (14 atoms, 20 bands, 3,989 irreducible k-points): 42 s on 32 vCPUs (AMD EPYC).", "Together these used 11 vCPU-hours."]}}